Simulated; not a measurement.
{"series": "Sn in conducting nitrides, on a non-metal's site", "what_changes": "the host", "about": "These values are gathered from the members' own records, and the series may have further members that aren't given here. A pair of members is compared in the methods that have both. The methods disagree on it if two put it in opposite orders, each by more than any stated margin, and it's otherwise too close to tell if one is within that margin. Signs are counted likewise. A percentage is null where the mean size is within the margin. Agreement between methods doesn't show that they're right.", "quantities": [{"quantity": "the solution energy from the guest's element, with the replaced atom going to its own pure element, in eV", "methods_and_checks": ["Calculated in the DFT code at 0 K, at r²SCAN's structures, which began from a learned potential's search. The other methods are single points. These solution energies haven't been checked against measurements."], "members": [{"member": "TiN (N site)", "r²SCAN": 11.84, "PBEsol": 11.31, "RPBE": 10.47, "optB86b-vdW": 11.27}, {"member": "Ti₂AlN (N site)", "r²SCAN": 10.42, "PBEsol": 10.18, "RPBE": 9.32, "optB86b-vdW": 10.06}, {"member": "Ti₂N (N site)", "r²SCAN": 9.63, "PBEsol": 9.73, "RPBE": 8.7, "optB86b-vdW": 9.61}, {"member": "ordered TiAlN₂ (N site)", "r²SCAN": 13.98, "PBEsol": 13.17, "RPBE": 12.27, "optB86b-vdW": 13.22}, {"member": "ordered Ti₂CN (C site)", "r²SCAN": 9.07, "PBEsol": 8.37, "RPBE": 8.41, "optB86b-vdW": 8.45}, {"member": "ordered Ti₂CN (N site)", "r²SCAN": 10.45, "PBEsol": 9.97, "RPBE": 9.25, "optB86b-vdW": 9.99}, {"member": "V₂N (N site)", "r²SCAN": 9.21, "PBEsol": 9.37, "RPBE": 8.4, "optB86b-vdW": 9.12}, {"member": "hexagonal VN (N site)", "r²SCAN": 12.95, "PBEsol": 12.7, "RPBE": 11.59, "optB86b-vdW": 12.5}, {"member": "ZrN (N site)", "r²SCAN": 10.19, "PBEsol": 10.09, "RPBE": 9.26, "optB86b-vdW": 10.06}, {"member": "Nb₂N (N site)", "r²SCAN": 8.96, "PBEsol": 9.34, "RPBE": 8.34, "optB86b-vdW": 9.15}, {"member": "Nb₄N₃ (N site)", "r²SCAN": 9.84, "PBEsol": 9.91, "RPBE": 8.99, "optB86b-vdW": 9.74}, {"member": "hexagonal NbN (N site)", "r²SCAN": 11.43, "PBEsol": 11.16, "RPBE": 10.32, "optB86b-vdW": 11.12}, {"member": "orthorhombic MoN (N site)", "note": "Its own record lists a doubt.", "r²SCAN": 9.5, "PBEsol": 9.22, "RPBE": 8.34, "optB86b-vdW": 9.13}, {"member": "tetragonal Mo₂N (N site)", "note": "Its own record lists a doubt.", "r²SCAN": 8.44, "PBEsol": 8.77, "RPBE": 7.66, "optB86b-vdW": 8.56}, {"member": "HfN (N site)", "r²SCAN": 10.96, "PBEsol": 10.82, "RPBE": 9.85, "optB86b-vdW": 10.75}, {"member": "Ta₂N (N site)", "r²SCAN": 10.2, "PBEsol": 10.38, "RPBE": 9.4, "optB86b-vdW": 10.18}, {"member": "Ta₄N₅ (N site)", "r²SCAN": 7.11, "PBEsol": 6.93, "RPBE": 6.57, "optB86b-vdW": 7.01}, {"member": "Ta₅N₆ (N site)", "note": "Its own record lists a doubt.", "r²SCAN": 6.81, "PBEsol": 6.74, "RPBE": 6.3, "optB86b-vdW": 6.75}, {"member": "ordered Ta₄N₃ (N site)", "note": "Its own record lists a doubt.", "r²SCAN": 10.5, "PBEsol": 10.56, "RPBE": 9.55, "optB86b-vdW": 10.35}, {"member": "ordered TiTaN₂ (N site)", "r²SCAN": 10.67, "PBEsol": 10.95, "RPBE": 9.78, "optB86b-vdW": 10.73}, {"member": "ε-TaN (N site)", "note": "Its own record lists a doubt.", "r²SCAN": 11.76, "PBEsol": 11.36, "RPBE": 10.56, "optB86b-vdW": 11.31}, {"member": "θ-TaN (N site)", "note": "Its own record lists a doubt.", "r²SCAN": 12.51, "PBEsol": 12.19, "RPBE": 11.26, "optB86b-vdW": 12.12}, {"member": "NbO-type WN (N site)", "r²SCAN": 6.15, "PBEsol": 6.11, "RPBE": 5.68, "optB86b-vdW": 6.24}, {"member": "tetragonal W₂N (N site)", "note": "Its own record lists a doubt.", "r²SCAN": 9.94, "PBEsol": 9.82, "RPBE": 8.81, "optB86b-vdW": 9.69}], "agreement": {"margin": 0.05, "all methods": {"on_each_member's_sign": {"agree": 24, "disagree": 0}, "on_each_pair's_order": {"agree": 259, "disagree": 11, "too_close_to_tell": 6}}, "PBEsol against r²SCAN": {"on_each_member's_sign": {"agree": 24, "disagree": 0}, "on_each_pair's_order": {"agree": 262, "disagree": 9, "too_close_to_tell": 5}, "mean_difference": -0.14, "mean_absolute_difference_as_percent_of_the_mean_size": 2.7, "mean_absolute_difference_in_changes_between_members_as_percent_of_their_mean_size": 17.0}, "RPBE against r²SCAN": {"on_each_member's_sign": {"agree": 24, "disagree": 0}, "on_each_pair's_order": {"agree": 264, "disagree": 6, "too_close_to_tell": 6}, "mean_difference": -0.977, "mean_absolute_difference_as_percent_of_the_mean_size": 9.7, "mean_absolute_difference_in_changes_between_members_as_percent_of_their_mean_size": 16.6}, "optB86b-vdW against r²SCAN": {"on_each_member's_sign": {"agree": 24, "disagree": 0}, "on_each_pair's_order": {"agree": 261, "disagree": 5, "too_close_to_tell": 10}, "mean_difference": -0.225, "mean_absolute_difference_as_percent_of_the_mean_size": 2.6, "mean_absolute_difference_in_changes_between_members_as_percent_of_their_mean_size": 13.8}}}, {"quantity": "the migration barrier of the guest and a vacancy as a pair, along the easiest direction, in eV", "methods_and_checks": ["Calculated in the DFT code at 0 K, at r²SCAN's structures, which began from a learned potential's search. The other methods are single points. In compounds, activation energies were on average 51% off the measured ones, and 9 of 10 were too high. That misses our mark for the values."], "members": [{"member": "TiN (N site)", "r²SCAN": 3.17, "PBEsol": 3.1, "RPBE": 2.75, "optB86b-vdW": 3.08}, {"member": "ordered TiAlN₂ (N site)", "r²SCAN": 3.82, "PBEsol": 3.48, "RPBE": 3.32, "optB86b-vdW": 3.57}, {"member": "hexagonal VN (N site)", "note": "A host atom's hop limits the path, and atoms can take wrong sites well under its top. Cycles with two host atoms on wrong sites weren't tried, so the barrier is an upper bound. Its own record lists a doubt.", "r²SCAN": 3.81, "PBEsol": 3.66, "RPBE": 3.5, "optB86b-vdW": 3.62}, {"member": "ZrN (N site)", "r²SCAN": 3.09, "PBEsol": 3.2, "RPBE": 2.8, "optB86b-vdW": 3.17}, {"member": "hexagonal NbN (N site)", "note": "A host atom's hop limits the path, and atoms can take wrong sites well under its top. Cycles with two host atoms on wrong sites weren't tried, so the barrier is an upper bound. Its own record lists a doubt.", "r²SCAN": 4.12, "PBEsol": 3.66, "RPBE": 3.59, "optB86b-vdW": 3.7}, {"member": "HfN (N site)", "r²SCAN": 3.09, "PBEsol": 3.23, "RPBE": 2.79, "optB86b-vdW": 3.16}, {"member": "ordered TiTaN₂ (N site)", "r²SCAN": 2.4, "PBEsol": 2.47, "RPBE": 2.2, "optB86b-vdW": 2.47}, {"member": "θ-TaN (N site)", "note": "Its own record lists a doubt.", "r²SCAN": 4.74, "PBEsol": 4.34, "RPBE": 4.19, "optB86b-vdW": 4.34}], "agreement": {"margin": 0.05, "all methods": {"on_each_member's_sign": {"agree": 8, "disagree": 0}, "on_each_pair's_order": {"agree": 23, "disagree": 2, "too_close_to_tell": 3}}, "PBEsol against r²SCAN": {"on_each_member's_sign": {"agree": 8, "disagree": 0}, "on_each_pair's_order": {"agree": 23, "disagree": 2, "too_close_to_tell": 3}, "mean_difference": -0.137, "mean_absolute_difference_as_percent_of_the_mean_size": 6.2, "mean_absolute_difference_in_changes_between_members_as_percent_of_their_mean_size": 33.1}, "RPBE against r²SCAN": {"on_each_member's_sign": {"agree": 8, "disagree": 0}, "on_each_pair's_order": {"agree": 24, "disagree": 0, "too_close_to_tell": 4}, "mean_difference": -0.387, "mean_absolute_difference_as_percent_of_the_mean_size": 11.0, "mean_absolute_difference_in_changes_between_members_as_percent_of_their_mean_size": 17.9}, "optB86b-vdW against r²SCAN": {"on_each_member's_sign": {"agree": 8, "disagree": 0}, "on_each_pair's_order": {"agree": 24, "disagree": 2, "too_close_to_tell": 2}, "mean_difference": -0.141, "mean_absolute_difference_as_percent_of_the_mean_size": 5.6, "mean_absolute_difference_in_changes_between_members_as_percent_of_their_mean_size": 28.4}}}, {"quantity": "the activation energy at a fixed concentration of vacancies, in eV", "methods_and_checks": ["Calculated in the DFT code at 0 K, at r²SCAN's structures, which began from a learned potential's search. The other methods are single points. In compounds, activation energies were on average 51% off the measured ones, and 9 of 10 were too high. That misses our mark for the values."], "members": [{"member": "TiN (N site)", "r²SCAN": 2.84, "PBEsol": 2.85, "RPBE": 2.46, "optB86b-vdW": 2.83}, {"member": "ordered TiAlN₂ (N site)", "r²SCAN": 2.09, "PBEsol": 2.18, "RPBE": 1.87, "optB86b-vdW": 2.13}, {"member": "hexagonal VN (N site)", "note": "A host atom's hop limits the path, and atoms can take wrong sites well under its top. Cycles with two host atoms on wrong sites weren't tried, so the barrier is an upper bound. Its own record lists a doubt.", "r²SCAN": 2.95, "PBEsol": 2.92, "RPBE": 2.71, "optB86b-vdW": 2.86}, {"member": "ZrN (N site)", "r²SCAN": 2.87, "PBEsol": 3.01, "RPBE": 2.62, "optB86b-vdW": 2.96}, {"member": "hexagonal NbN (N site)", "note": "A host atom's hop limits the path, and atoms can take wrong sites well under its top. Cycles with two host atoms on wrong sites weren't tried, so the barrier is an upper bound. Its own record lists a doubt.", "r²SCAN": 3.56, "PBEsol": 3.16, "RPBE": 3.08, "optB86b-vdW": 3.2}, {"member": "HfN (N site)", "r²SCAN": 2.74, "PBEsol": 2.92, "RPBE": 2.48, "optB86b-vdW": 2.83}, {"member": "ordered TiTaN₂ (N site)", "r²SCAN": 1.92, "PBEsol": 1.33, "RPBE": 1.47, "optB86b-vdW": 1.52}, {"member": "θ-TaN (N site)", "note": "Its own record lists a doubt.", "r²SCAN": 3.98, "PBEsol": 3.69, "RPBE": 3.55, "optB86b-vdW": 3.69}], "agreement": {"margin": 0.05, "all methods": {"on_each_member's_sign": {"agree": 8, "disagree": 0}, "on_each_pair's_order": {"agree": 23, "disagree": 2, "too_close_to_tell": 3}}, "PBEsol against r²SCAN": {"on_each_member's_sign": {"agree": 8, "disagree": 0}, "on_each_pair's_order": {"agree": 24, "disagree": 2, "too_close_to_tell": 2}, "mean_difference": -0.111, "mean_absolute_difference_as_percent_of_the_mean_size": 7.5, "mean_absolute_difference_in_changes_between_members_as_percent_of_their_mean_size": 41.3}, "RPBE against r²SCAN": {"on_each_member's_sign": {"agree": 8, "disagree": 0}, "on_each_pair's_order": {"agree": 26, "disagree": 0, "too_close_to_tell": 2}, "mean_difference": -0.339, "mean_absolute_difference_as_percent_of_the_mean_size": 11.8, "mean_absolute_difference_in_changes_between_members_as_percent_of_their_mean_size": 15.7}, "optB86b-vdW against r²SCAN": {"on_each_member's_sign": {"agree": 8, "disagree": 0}, "on_each_pair's_order": {"agree": 23, "disagree": 1, "too_close_to_tell": 4}, "mean_difference": -0.116, "mean_absolute_difference_as_percent_of_the_mean_size": 6.0, "mean_absolute_difference_in_changes_between_members_as_percent_of_their_mean_size": 30.1}}}, {"quantity": "the binding energy of the lowest pair of the guest and a vacancy, positive where they attract, in eV", "methods_and_checks": ["Calculated in the DFT code at 0 K, at r²SCAN's structures, which began from a learned potential's search. The other methods are single points. In compounds, activation energies were on average 51% off the measured ones, and 9 of 10 were too high. That misses our mark for the values."], "members": [{"member": "TiN (N site)", "r²SCAN": 0.33, "PBEsol": 0.25, "RPBE": 0.28, "optB86b-vdW": 0.25}, {"member": "ordered TiAlN₂ (N site)", "r²SCAN": 1.73, "PBEsol": 1.3, "RPBE": 1.46, "optB86b-vdW": 1.43}, {"member": "hexagonal VN (N site)", "note": "A host atom's hop limits the path, and atoms can take wrong sites well under its top. Cycles with two host atoms on wrong sites weren't tried, so the barrier is an upper bound. Its own record lists a doubt.", "r²SCAN": 0.86, "PBEsol": 0.75, "RPBE": 0.79, "optB86b-vdW": 0.76}, {"member": "ZrN (N site)", "r²SCAN": 0.22, "PBEsol": 0.19, "RPBE": 0.17, "optB86b-vdW": 0.21}, {"member": "hexagonal NbN (N site)", "note": "A host atom's hop limits the path, and atoms can take wrong sites well under its top. Cycles with two host atoms on wrong sites weren't tried, so the barrier is an upper bound. Its own record lists a doubt.", "r²SCAN": 0.57, "PBEsol": 0.5, "RPBE": 0.51, "optB86b-vdW": 0.5}, {"member": "HfN (N site)", "r²SCAN": 0.36, "PBEsol": 0.3, "RPBE": 0.3, "optB86b-vdW": 0.33}, {"member": "ordered TiTaN₂ (N site)", "r²SCAN": 0.48, "PBEsol": 1.15, "RPBE": 0.73, "optB86b-vdW": 0.96}, {"member": "θ-TaN (N site)", "note": "Its own record lists a doubt.", "r²SCAN": 0.76, "PBEsol": 0.65, "RPBE": 0.64, "optB86b-vdW": 0.65}], "agreement": {"margin": 0.05, "all methods": {"on_each_member's_sign": {"agree": 8, "disagree": 0}, "on_each_pair's_order": {"agree": 23, "disagree": 3, "too_close_to_tell": 2}}, "PBEsol against r²SCAN": {"on_each_member's_sign": {"agree": 8, "disagree": 0}, "on_each_pair's_order": {"agree": 24, "disagree": 3, "too_close_to_tell": 1}, "mean_difference": -0.0275, "mean_absolute_difference_as_percent_of_the_mean_size": 29.4, "mean_absolute_difference_in_changes_between_members_as_percent_of_their_mean_size": 56.9}, "RPBE against r²SCAN": {"on_each_member's_sign": {"agree": 8, "disagree": 0}, "on_each_pair's_order": {"agree": 25, "disagree": 2, "too_close_to_tell": 1}, "mean_difference": -0.0537, "mean_absolute_difference_as_percent_of_the_mean_size": 17.5, "mean_absolute_difference_in_changes_between_members_as_percent_of_their_mean_size": 27.9}, "optB86b-vdW against r²SCAN": {"on_each_member's_sign": {"agree": 8, "disagree": 0}, "on_each_pair's_order": {"agree": 23, "disagree": 3, "too_close_to_tell": 2}, "mean_difference": -0.0275, "mean_absolute_difference_as_percent_of_the_mean_size": 22.2, "mean_absolute_difference_in_changes_between_members_as_percent_of_their_mean_size": 42.6}}}]}